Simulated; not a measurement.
{"formula": "Ca2TaMoO6", "space_group": "P2_1/c", "property": "phonon spectrum", "method": {"name": "harmonic phonons by finite displacements in r²SCAN+U", "program": "The DFT code for the forces and phonopy 4.13 for the interpolation, with our own scripts for the force constants and sums", "known_error": "In our tests of r²SCAN on magnetic insulators, mostly with a U, the highest optical frequency at Γ, without any longitudinal shift, was typically 1% from the measured one and at worst 35% (17 crystals), and the entropy, which lacks the spins' part, up to 22% too low (4)."}, "notes": ["The force constants are from frozen waves at 8 distinct wavevectors, on a superlattice that is at least 10 Å across.", "The LO–TO splitting is from Born charges and ε∞ found by perturbation theory with PBEsol+U, on the crystal as relaxed in PBEsol+U, with a U of 4.38 eV on Mo, so the longitudinal modes and the highest frequency are less sure than the rest.", "The sums over the modes are given whether or not the crystal survives to each temperature, and leave out anharmonicity, thermal expansion and the spins' part.", "An instability between the calculated wavevectors could be missed, as could a weak one to a uniform strain.", "The Debye temperature is that of a Debye spectrum with the same mean frequency, and can lie far from the usual one, which rests on the sound waves.", "The dispersion's lines are in the reciprocal axes of the conventional cell, and run from Γ up to the wave that doubles the primitive cell. A point with * is interpolated, which is least sure for the lowest branches, and can make a real mode imaginary. At ζ = 0 the longitudinal modes have their shift for that direction.", "Wavevectors q are in the reciprocal axes of the conventional cell.", "The values leave out spin–orbit coupling.", "The remaining notes are on the crystal's structure and ground state.", "The gap in r²SCAN+U may be too narrow, but a U on Mo or W can also open a gap in a crystal that is really a metal.", "r²SCAN+U can choose the wrong magnetic order, or give one to a crystal that really has none."], "caution": "The crystal's structure or ground state is in some doubt; see the notes after the results.", "structure": {"cell": {"a": 5.488, "b": 5.68, "c": 9.567, "beta": 124.73}, "sites": [["Ca", "4e", 0.2342, 0.0529, 0.7476], ["Mo", "2a", 0, 0, 0], ["Ta", "2d", 0.5, 0, 0.5], ["O", "4e", 0.1592, 0.1931, 0.4517], ["O", "4e", 0.2532, 0.7122, 0.4434], ["O", "4e", 0.3595, 0.0376, 0.2585]], "relaxed_in": "r²SCAN+U (U = 2.7 eV on Mo)", "starting_structure": "a guess, made by putting other elements into a known structure and scaling its cell"}, "values": {"has_imaginary_modes": false, "highest_frequency_cm-1": 805, "optical_frequencies_at_gamma_cm-1": [93, 106, 140, 142, 143, 149, 162, 163, 171, 172, 185, 196, 196, 202, 215, 216, 226, 239, 243, 247, 250, 260, 261, 266, 272, 274, 280, 298, 310, 319, 323, 333, 346, 351, 356, 369, 377, 384, 399, 411, 431, 435, 439, 465, 466, 524, 526, 536, 545, 555, 558, 625, 631, 642, 739, 799, 805], "frequencies_at_zone_boundary_cm-1": {"q = (0, 0, 1/2)": [67, 67, 74, 74, 125, 125, 132, 132, 158, 158, 178, 178, 185, 185, 196, 196, 205, 205, 222, 222, 226, 226, 248, 248, 267, 267, 276, 276, 296, 296, 300, 300, 315, 315, 339, 339, 356, 356, 363, 363, 413, 413, 439, 439, 451, 451, 454, 454, 527, 527, 556, 556, 596, 596, 634, 634, 738, 738, 802, 802], "q = (1/2, 1/2, 1/2)": [89, 89, 93, 93, 136, 136, 139, 139, 144, 144, 151, 151, 155, 155, 189, 189, 201, 201, 209, 209, 231, 231, 235, 235, 257, 257, 263, 263, 312, 312, 324, 324, 330, 330, 368, 368, 369, 369, 385, 385, 392, 392, 400, 400, 466, 466, 471, 471, 525, 525, 545, 545, 551, 551, 634, 634, 740, 740, 799, 799], "q = (1/2, 0, 1/2)": [89, 89, 102, 102, 119, 119, 137, 137, 144, 144, 158, 158, 182, 182, 198, 198, 207, 207, 217, 217, 231, 231, 247, 247, 261, 261, 266, 266, 290, 290, 295, 295, 337, 337, 342, 342, 350, 350, 387, 387, 394, 394, 419, 419, 472, 472, 479, 479, 541, 541, 581, 581, 589, 589, 617, 617, 740, 740, 799, 799], "q = (0, 1/2, 1/2)": [93, 93, 108, 108, 116, 116, 129, 129, 141, 141, 170, 170, 193, 193, 202, 202, 211, 211, 212, 212, 233, 233, 254, 254, 264, 264, 267, 267, 289, 289, 305, 305, 327, 327, 328, 328, 350, 350, 379, 379, 407, 407, 437, 437, 447, 447, 473, 473, 583, 583, 585, 585, 601, 601, 601, 601, 742, 742, 799, 799], "q = (0, 1/2, 0)": [95, 95, 97, 97, 118, 118, 142, 142, 149, 149, 173, 173, 180, 180, 182, 182, 193, 193, 229, 229, 235, 235, 250, 250, 260, 260, 275, 275, 299, 299, 313, 313, 321, 321, 333, 333, 348, 348, 375, 375, 416, 416, 424, 424, 452, 452, 472, 472, 540, 540, 591, 591, 594, 594, 615, 615, 742, 742, 799, 799], "q = (1/2, 0, 0)": [96, 99, 107, 115, 120, 121, 125, 126, 127, 138, 162, 176, 179, 183, 201, 203, 208, 208, 225, 229, 230, 231, 240, 242, 251, 260, 262, 268, 280, 302, 303, 308, 316, 320, 340, 345, 348, 365, 380, 381, 393, 399, 427, 432, 459, 466, 482, 486, 576, 581, 583, 585, 596, 596, 597, 603, 739, 742, 798, 799], "q = (1/2, 1/2, 0)": [102, 102, 105, 105, 118, 118, 140, 140, 142, 142, 146, 146, 174, 174, 180, 180, 192, 192, 218, 218, 222, 222, 239, 239, 263, 263, 278, 278, 300, 300, 323, 323, 345, 345, 351, 351, 365, 365, 386, 386, 395, 395, 398, 398, 465, 465, 479, 479, 526, 526, 549, 549, 602, 602, 610, 610, 741, 741, 798, 798]}, "dispersion_cm-1": {"(ζ, 0, 0)": {"ζ = 0": [0, 0, 0, 93, 107, 140, 142, 145, 149, 162, 163, 171, 174, 185, 196, 201, 202, 215, 216, 226, 239, 247, 250, 260, 260, 261, 266, 272, 275, 289, 306, 310, 319, 323, 333, 346, 351, 369, 369, 384, 399, 408, 431, 435, 439, 452, 465, 466, 526, 528, 536, 547, 555, 625, 631, 642, 721, 739, 799, 805], "ζ = 1/4*": [69, 72, 99, 110, 113, 126, 131, 133, 147, 157, 164, 165, 170, 186, 190, 194, 202, 208, 217, 223, 232, 240, 245, 256, 263, 263, 277, 282, 284, 291, 294, 298, 320, 327, 334, 345, 356, 362, 372, 380, 400, 400, 423, 432, 452, 468, 469, 476, 543, 545, 558, 561, 577, 616, 620, 632, 730, 742, 798, 804], "ζ = 1/2": [96, 99, 107, 115, 120, 121, 125, 126, 127, 138, 162, 176, 179, 183, 201, 203, 208, 208, 225, 229, 230, 231, 240, 242, 251, 260, 262, 268, 280, 302, 303, 308, 316, 320, 340, 345, 348, 365, 380, 381, 393, 399, 427, 432, 459, 466, 482, 486, 576, 581, 583, 585, 596, 596, 597, 603, 739, 742, 798, 799]}, "(0, ζ, 0)": {"ζ = 0": [0, 0, 0, 93, 106, 140, 143, 143, 149, 162, 163, 171, 172, 185, 195, 196, 207, 215, 216, 226, 243, 243, 247, 250, 261, 262, 266, 274, 274, 280, 298, 313, 319, 333, 344, 351, 356, 369, 377, 382, 384, 411, 424, 431, 435, 439, 465, 469, 524, 533, 545, 552, 558, 625, 631, 642, 725, 739, 799, 805], "ζ = 1/4*": [54, 60, 97, 104, 112, 124, 140, 145, 147, 152, 162, 169, 172, 177, 188, 197, 198, 215, 219, 229, 234, 238, 244, 247, 254, 271, 275, 281, 286, 291, 304, 311, 320, 324, 342, 345, 353, 355, 366, 384, 404, 411, 426, 429, 442, 443, 470, 472, 535, 542, 553, 562, 574, 619, 622, 636, 733, 739, 799, 804], "ζ = 1/2": [95, 95, 97, 97, 118, 118, 142, 142, 149, 149, 173, 173, 180, 180, 182, 182, 193, 193, 229, 229, 235, 235, 250, 250, 260, 260, 275, 275, 299, 299, 313, 313, 321, 321, 333, 333, 348, 348, 375, 375, 416, 416, 424, 424, 452, 452, 472, 472, 540, 540, 591, 591, 594, 594, 615, 615, 742, 742, 799, 799]}, "(0, 0, ζ)": {"ζ = 0": [0, 0, 0, 93, 108, 140, 142, 149, 152, 162, 163, 171, 183, 185, 196, 196, 202, 215, 216, 226, 239, 244, 250, 260, 261, 265, 266, 272, 275, 282, 310, 311, 319, 323, 333, 346, 354, 369, 377, 384, 399, 411, 425, 431, 435, 439, 465, 466, 526, 526, 536, 555, 558, 625, 631, 642, 719, 739, 799, 805], "ζ = 1/4*": [35, 39, 75, 87, 99, 130, 137, 147, 149, 165, 172, 182, 186, 192, 193, 194, 196, 203, 216, 226, 235, 238, 245, 260, 261, 271, 271, 279, 280, 283, 302, 307, 318, 322, 336, 348, 349, 362, 371, 373, 409, 412, 434, 436, 438, 442, 461, 464, 526, 527, 552, 557, 559, 620, 632, 638, 727, 740, 800, 804], "ζ = 1/2": [67, 67, 74, 74, 125, 125, 132, 132, 158, 158, 178, 178, 185, 185, 196, 196, 205, 205, 222, 222, 226, 226, 248, 248, 267, 267, 276, 276, 296, 296, 300, 300, 315, 315, 339, 339, 356, 356, 363, 363, 413, 413, 439, 439, 451, 451, 454, 454, 527, 527, 556, 556, 596, 596, 634, 634, 738, 738, 802, 802]}}, "density_of_states": {"bin_width_cm-1": 50, "percent_of_modes": [0, 4, 11, 12, 12, 10, 10, 8, 6, 6, 3, 6, 4, 0, 3, 2, 2]}, "mean_frequency_cm-1": 339, "mean_frequency_by_element_cm-1": {"Ca": 209, "Ta": 182, "Mo": 236, "O": 426}, "debye_temperature_of_the_mean_frequency_K": 650, "widest_gap_cm-1": 77, "branch_groups": [{"branches": 48, "range_cm-1": [0, 486], "kinetic_energy_percent": {"O": 51, "Ca": 25, "Mo": 12, "Ta": 12}}, {"branches": 8, "range_cm-1": [524, 642], "kinetic_energy_percent": {"O": 98}}, {"branches": 2, "range_cm-1": [719, 746], "kinetic_energy_percent": {"O": 95}}, {"branches": 2, "range_cm-1": [797, 805], "kinetic_energy_percent": {"O": 99}}], "zero_point_energy_meV_per_atom": 63.1, "vibrational_free_energy_meV_per_atom": {"50 K": 63, "100 K": 62, "200 K": 53, "298 K": 36, "600 K": -52, "1000 K": -224}, "vibrational_entropy_J_per_K_mol_atoms": {"50 K": 0.9, "100 K": 4.4, "200 K": 12.7, "298 K": 19.8, "600 K": 35.0, "1000 K": 47.2}, "isochoric_heat_capacity_J_per_K_mol_atoms": {"50 K": 2.5, "100 K": 8.1, "200 K": 15.8, "298 K": 19.6, "600 K": 23.3, "1000 K": 24.3}, "isochoric_specific_heat_at_298_K_J_per_g_K": 0.433, "mean_on_site_force_constant_N_per_m": {"Ca": 119, "Ta": 499, "Mo": 376, "O": 202}, "rms_displacement_along_one_axis_at_298_K_Å": {"Ca": 0.082, "Ta": 0.053, "Mo": 0.053, "O": 0.08}, "rms_displacement_along_one_axis_at_0_K_Å": {"Ca": 0.048, "Ta": 0.026, "Mo": 0.03, "O": 0.056}, "rms_displacement_by_axis_at_298_K_Å": {"Ca": {"a": 0.081, "b": 0.078, "c": 0.086}, "Ta": {"a": 0.054, "b": 0.052, "c": 0.054}, "Mo": {"a": 0.053, "b": 0.052, "c": 0.053}, "O": {"a": 0.079, "b": 0.079, "c": 0.082}}}, "ground_state": {"method": "r²SCAN+U", "program": "dft", "energy_above_hull_meV_per_atom": 0, "magnetic_order": "antiferromagnetic"}, "notes_on_the_results": {"notes": ["The optical frequencies at Γ are without the shift of the longitudinal modes, which takes none above the highest.", "The zone's boundary is listed only where a wave doubles the cell. The softest mode there has 45% of its kinetic energy on Ta, 21% on O, 19% on Mo and 15% on Ca, and moves the atoms mostly along a.", "The forces are those of its calculated antiferromagnetic order at 0 K.", "The remaining notes are on the crystal's structure and ground state.", "In rougher runs, whose k-points may differ, another magnetic order lies only 0.2 meV per Mo below the one that is given, and has a gap in r²SCAN+U that is about 0.3 eV wider."]}, "run_times": {"this_property": ["r²SCAN+U single point, 145 runs (spin-polarised): from 16 s (20 atoms, 64 k-points) to 1.8 min (40 atoms, 32 k-points) on 16 vCPUs, summing to 2.2 h.", "PBEsol+U single point (20 atoms, 36 k-points, spin-polarised): 27 s on 4 vCPUs (Intel Xeon).", "PBEsol+U single point (20 atoms, 160 k-points, spin-polarised): 34 s on 16 vCPUs (Intel Xeon).", "PBEsol+U relaxation (20 atoms, 36 k-points, spin-polarised, 6 steps): 17 s on 16 vCPUs (Intel Xeon).", "PBEsol+U single point with band energies, 3 runs (20 atoms, 160 k-points, spin-polarised): from 26 s (bands at 17 k-points) to 55 s (bands at 146 k-points) on 16 vCPUs (Intel Xeon), summing to 2.2 min.", "PBEsol+U DFPT permittivity and Born charges with their ground state (20 atoms, 72 k-points, further k-points of its own for the field's response, spin-polarised): 91 s on 16 vCPUs (AMD EPYC).", "phonopy, phonon spectrum and thermal properties from given force constants (20 atoms): 7 s on 4 vCPUs (AMD EPYC).", "phonopy, phonon density of states from given force constants (20 atoms): 3 s on 4 vCPUs (AMD EPYC).", "phonopy, phonon dispersion from given force constants (20 atoms): 2 s on 4 vCPUs (AMD EPYC).", "Together these used 36 vCPU-hours."]}}